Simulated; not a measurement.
{"formula": "Y2VO5", "space_group": "C2/c", "property": "band gap and magnetic moments under pressure", "method": {"name": "r²SCAN+U (U = 1 eV on V), from cells of slightly less and more volume with the shape and atoms relaxed, at 0 K", "program": "dft", "known_error": "In our tests of r²SCAN on nine mostly stiff crystals without moments, the gap's dE/d ln V was on average 1.0 eV from the measured one and its dE/dP 7 meV per GPa, though a soft crystal's error per GPa can be many times that, and those tests say nothing of a magnet's slopes."}, "notes": ["The remaining notes are on the crystal's structure and ground state.", "r²SCAN+U can choose the wrong magnetic order, or give one to a crystal that really has none.", "A U can give moments to a compound with one d electron that really has none, as it does the metal SrVO₃, and VO₂, whose ions really pair."], "caution": "Some of these results are doubtful; see the notes after them.", "values": {"gap_slope_with_pressure_meV_per_GPa": -0.5, "gap_slope_with_log_volume_eV": 0.04, "least_direct_gap_slope_with_log_volume_eV": -0.45, "log_moment_slope_with_log_volume": 0.07, "hydrostatic_bulk_modulus_GPa": 93.2}, "structure": {"cell": {"a": 15.082, "b": 6.828, "c": 10.26, "beta": 121.75}, "sites": [["Y", "8f", 0.0326, 0.2396, 0.4557], ["Y", "8f", 0.1339, 0.1417, 0.8328], ["V", "8f", 0.1856, 0.4038, 0.3102], ["O", "8f", 0.0202, 0.1036, 0.903], ["O", "8f", 0.078, 0.515, 0.1473], ["O", "8f", 0.1115, 0.191, 0.3084], ["O", "8f", 0.194, 0.1596, 0.6674], ["O", "8f", 0.2064, 0.4298, 0.9576]], "relaxed_in": "r²SCAN+U (U = 1 eV on V)", "starting_structure": "a calculated one from the Materials Project"}, "ground_state": {"method": "r²SCAN+U", "program": "dft", "energy_above_hull_meV_per_atom": 68, "band_gap_eV": 1.17, "magnetic_order": "ferromagnetic", "kind_of_order_is_decided_in_this_method": false}, "notes_on_the_results": {"notes": ["With 2% less and more volume (steps of 0.02 in ln V), and the shape and atoms relaxed, in the same magnetic order, the pressure changes by +1.98 and −1.75 GPa, which is a bulk modulus of 93.2 GPa. Each 1% of volume changes a by 0.14%, b by 0.46% and c by 0.39%, and the angles too.", "The r²SCAN+U gap changes by −5 meV when squeezed and by −3 meV when stretched, so dE/d ln V is 0.04 eV and dE/dP is −0.5 meV per GPa. The two sides differ, so that slope is rough.", "The least direct gap changes by +9 meV when squeezed and by −9 meV when stretched, so its dE/d ln V is −0.45 eV and its dE/dP is 4.8 meV per GPa.", "The integral of the spin density's size, which is 0.14 μB per atom, changes by −0.15% when squeezed and by +0.13% when stretched, so d ln m/d ln V is 0.07. The net moment doesn't change.", "A slope of under 1 eV in the volume is within the method's error, so even its sign is unsure.", "The remaining notes are on the crystal's structure and ground state.", "The magnetic order is undecided, since the lowest states are too close to rank with confidence.", "The gap depends on the order: in r²SCAN+U and on the same k-points, another state, with opposed spins and no net moment, has a gap that is 0.10 eV wider."]}, "run_times": {"this_property": ["r²SCAN+U relaxation in a fixed cell, 7 runs (32 atoms, 96 k-points, spin-polarised): from 2.3 min (5 steps) to 15 min (8 steps) on 16 vCPUs, summing to 51 min.", "r²SCAN+U single point with band energies, 3 runs (32 atoms, 96 k-points, spin-polarised): from 1.8 min (bands at 53 k-points) to 2.4 min (bands at 52 k-points) on 16 vCPUs (Intel Xeon), summing to 6.4 min.", "Together these used 15 vCPU-hours."]}}